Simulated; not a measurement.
{"formula": "MnSn3Se4", "space_group": "Cmmm", "property": "altermagnetism and spin splitting", "method": {"name": "r²SCAN+rVV10", "program": "dft", "known_error": "Its classing of a given order agreed with a second analysis for all 137 antiferromagnets in our tests, so it is as sure as the calculated order and structure."}, "notes": ["The values leave out spin–orbit coupling.", "The remaining notes are on the crystal's structure and ground state.", "The ground state's two gaps alone don't show whether spin–orbit coupling has inverted the bands.", "r²SCAN+rVV10 can give a metal moments that are too large, or that the real one lacks, and can choose the wrong order."], "caution": "The crystal's structure or ground state is in some doubt; see the notes after the results.", "structure": {"cell": {"a": 8.304, "b": 11.682, "c": 4.133}, "sites": [["Mn", "2a", 0, 0, 0], ["Sn", "2b", 0.5, 0, 0], ["Sn", "4f", 0.25, 0.25, 0.5], ["Se", "4h", 0.2286, 0, 0.5], ["Se", "4i", 0, 0.2377, 0]], "relaxed_in": "r²SCAN+rVV10", "starting_structure": "a calculated one from the Alexandria database"}, "values": {"is_altermagnet": false, "largest_spin_moment_within_a_sphere_μB": 4.44}, "ground_state": {"method": "r²SCAN+rVV10", "program": "dft", "energy_above_hull_meV_per_atom": 79, "magnetic_order": "antiferromagnetic"}, "notes_on_the_results": {"notes": ["In the calculated order, spins are opposed in all of the Mn–Mn pairs at 4.13 Å. The real crystal's pattern can be another.", "It isn't an altermagnet, since a translation takes one spin's atoms to the other's, which makes the two spins' bands the same at every k-point. None of the orders that were searched is one.", "The remaining notes are on the crystal's structure and ground state.", "The ground state's bands, in r²SCAN+rVV10, touch or overlap only slightly, and that functional can close a real gap."]}}